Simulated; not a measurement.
{"formula": "CoPd2Te6", "space_group": "P-31m", "property": "optical response and colour of a metal", "method": {"name": "r²SCAN+rVV10", "program": "dft", "known_error": "In our tests on 21 metals, its reflectance near 633 nm missed the measured one by 4 percentage points in the median, but by 19 to 28 in copper, TiN and AuAl₂, and in an earlier test by 38 in VN."}, "notes": ["The spectrum is that of independent particles, without local fields or spin–orbit coupling. The free electrons' damping isn't calculated, but taken as 0.1 eV. The transitions between bands are smeared by 0.1 eV, and their lifetimes, which would smooth peaks and dips, are left out.", "A reflectance is a flat surface's at normal incidence, and the colour is that of its mirror reflection in daylight. They and ε are means over polarisations. The film is free-standing and has that mean ε, and the sunlight is AM1.5G. The sphere is far smaller than the wavelength, and a value for a range is a mean over photon energy.", "Local fields would change ε most for light polarised perpendicular to its layers.", "The lowest plasmon is taken as the first energy at which ε₁ rises through zero with an ε₂ under 2, or under 5 if that zero is sharp. The strongest peak of energy loss can lie far higher. Over 8 eV ε₁ often grazes zero, so the plasmon can be many eV wide, and another zero could have counted. Its energy hasn't been tested against measurement."], "values": {"unscreened_plasma_energy_of_free_electrons_eV": 4.35, "least_unscreened_plasma_energy_over_polarisations_eV": 3.83, "polarisation_of_plasmon_and_onset": "across c", "lowest_plasmon_eV": 18.2, "interband_onset_eV": null, "reflectance_percent": {"450 nm": 62, "550 nm": 60, "633 nm": 64, "650 nm": 64}, "permittivity_at_633_nm": {"ε1": -8.4, "ε2": 22}, "interband_ε2": {"0.5 eV": 72, "0.75 eV": 50, "1 eV": 39, "1.25 eV": 37, "1.5 eV": 30, "2 eV": 21, "3 eV": 10, "5 eV": 4.1}, "plasmonic_quality_−ε1/ε2_at_633_nm": 0.39, "colour_CIELAB": {"L*": 83, "a*": 1, "b*": 0, "C*": 1}, "sunlight_absorbed_by_an_opaque_piece_percent": 35, "daylight_through_a_10_nm_film_percent": 22, "width_of_hyperbolic_range_eV": 0.0, "absorption_of_a_small_sphere_in_water_um2_per_um3": {"400 to 700 nm": 16, "700 to 1350 nm": 4.1}, "mean_interband_ε2_from_800_to_2500_nm": 44}, "structure": {"cell": {"a": 6.883, "c": 5.224}, "sites": [["Co", "1a", 0, 0, 0], ["Pd", "2c", "1/3", "2/3", 0], ["Te", "6k", 0.3166, 0, 0.2549]], "relaxed_in": "r²SCAN+rVV10", "starting_structure": "a guess, made by putting other elements into another crystal's structure, and relaxing or resizing it with learned potentials"}, "ground_state": {"method": "r²SCAN+rVV10", "program": "dft", "energy_above_hull_meV_per_atom": 0, "magnetic_order": "none"}, "notes_on_the_results": {"notes": ["The free electrons' plasma energy is 4.35 eV (4.6 across c and 3.8 along c). The plasmon is given for light polarised across c, where the crystal conducts best. That polarisation's ε₁ first rises through zero at 4.85 eV, but with an ε₂ of 3.8 that is too damped to count as a plasmon. With such a loss a zero counts only if its width is under a fifth of its energy, and this one's width is 3.57 eV. The lowest zero that is sharp, or has little loss, is the plasmon at 18.20 eV.", "Up to 8 eV, the mean ε₂ of the transitions between bands has a local peak of 5.7 at 6.8 eV. For light polarised across c, the ε₂ of the transitions between bands is already over 1 at 0.3 eV, the lowest energy that is looked at, so no onset is given. A clear window, in which it stays under 1 just above the plasmon, is looked for only where the plasmon lies under 5 eV.", "At 633 nm, depending on the polarisation, it reflects 66% across c and 59% along c, a contrast of 7 points.", "Between 0.5 and 5 eV, a small sphere of it in water absorbs with its most prominent peak at 4.48 eV, where its cross-section for each volume is 95 μm² per μm³ and ε is −1.6 + 3.8i for the polarisation that absorbs most. The sphere's plasmon needs ε₁ near −3.5 and a small ε₂.", "From 4.86 eV to 7.06 eV, ε₁ is negative for one polarisation and positive for another, and that is the widest of several such stretches. But to count as hyperbolic it has to be larger in size than ε₂ in both, and no such range is 0.05 eV wide. Within that stretch it comes nearest at 5.48 eV, where ε is 1.1 + 4.4i across c and −1.3 + 3.9i along c."]}, "run_times": {"this_property": ["r²SCAN+rVV10 single point with independent-particle optics (9 atoms, 324 k-points, 150 bands, k·p interpolation between the k-points): 1.8 min on 4 vCPUs (AMD EPYC)."]}}